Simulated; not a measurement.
{"formula": "RbLiZrSe3", "space_group": "P2_1/m", "property": "Bader charges", "method": {"name": "r²SCAN+rVV10, with Bader's analysis of the density", "program": "our DFT code", "known_error": "In our tests on over 100 crystals, our DFT code's and VASP's mean charges of an element differed by 0.01 e in the median, and by about 0.3 e at most, in perchlorates, where our DFT code's match a calculation with all the electrons."}, "notes": ["Sites are numbered by element in the order of the structure's list, and are given only where an element's atoms differ by 0.05 e or more.", "A Bader charge is not an oxidation state: in a salt it's usually smaller, and in an alloy it also counts how the atoms share the space.", "Our own script averages the atoms' charges, and gives any maximum of the density on a bond between two like atoms of a non-metal or metalloid to those atoms.", "The remaining notes are on the crystal's structure and ground state.", "The gap in r²SCAN+rVV10 is typically 20 to 30% too narrow, by our tests."], "structure": {"cell": {"a": 8.956, "b": 3.985, "c": 9.611, "beta": 110}, "sites": [["Rb", "2e", 0.2208, 0.25, 0.2606], ["Li", "2e", 0.0763, 0.25, 0.6016], ["Zr", "2e", 0.6803, 0.25, 0.1553], ["Se", "2e", 0.1278, 0.25, 0.8735], ["Se", "2e", 0.5322, 0.25, 0.8505], ["Se", "2e", 0.7806, 0.25, 0.4433]], "relaxed_in": "r²SCAN+rVV10", "starting_structure": "a calculated one from the Alexandria database"}, "values": {"mean_charges_e": {"Rb": 0.82, "Li": 0.86, "Zr": 2.07, "Se": -1.25}, "charges_of_unlike_sites_e": {"Se1": -1.23, "Se2": -1.16, "Se3": -1.36}, "mean_basin_volumes_Å3": {"Rb": 28.0, "Li": 3.5, "Zr": 13.6, "Se": 37.5}}, "ground_state": {"method": "r²SCAN+rVV10", "program": "our DFT code", "energy_above_hull_meV_per_atom": 0, "magnetic_order": "none"}, "notes_on_the_results": {"notes": ["The basins leave out 2% of the cell, where the density is under 0.001 electrons per bohr³."]}, "run_times": {"this_property": ["Our DFT code, r²SCAN+rVV10 single point with Bader charges (12 atoms, 120 k-points): 23 s on 16 vCPUs (Intel Xeon)."]}}